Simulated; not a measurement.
{"formula": "Ba2GdUO6", "space_group": "Fm-3m", "property": "band gap", "method": {"name": "HSE06, without phonons or spin–orbit coupling", "program": "dft", "known_error": "We have no test on such magnets, and in our tests on four magnetic dioxides of actinides HSE06 missed the measured gap by 0.3 eV on average."}, "notes": ["Spin–orbit coupling, which is left out, splits a partly filled f shell, and may change this gap markedly.", "The remaining notes are on the crystal's structure and ground state.", "The ground state's moments on uranium are the spins alone, without the orbital moments that spin–orbit coupling brings. The real moments on uranium, and their order, may be quite different, or they may vanish.", "r²SCAN+U can choose the wrong magnetic order, or give one to a crystal that really has none."], "caution": "The crystal's structure or ground state is in some doubt; see the notes after the results.", "values": {"band_gap_eV": 3.91, "gap_type": "direct", "valence_top_at": "L", "conduction_bottom_at": "L", "least_direct_gap_eV": 3.91, "band_gap_with_spin_orbit_eV": null, "sizes_of_the_largest_moments_within_atomic_spheres_μB": {"Gd": 6.84, "U": 0.87}}, "structure": {"cell": {"a": 8.81}, "sites": [["Ba", "8c", 0.25, 0.25, 0.25], ["Gd", "4a", 0, 0, 0], ["U", "4b", 0.5, 0.5, 0.5], ["O", "24e", 0.2567, 0, 0]], "relaxed_in": "r²SCAN+U (U = 1 eV on uranium)", "starting_structure": "a calculated one from the Materials Project"}, "ground_state": {"method": "r²SCAN+U", "program": "dft", "energy_above_hull_meV_per_atom": 35, "band_gap_eV": 2.77, "band_gap_with_spin_orbit_eV": 2.53, "magnetic_order": "ferromagnetic", "kind_of_order_is_decided_in_this_method": false}, "notes_on_the_results": {"notes": ["Both edges belong to the majority spin.", "The valence bands are as high at W, to within 0.01 eV.", "HSE06 with spin–orbit coupling isn't set up here for magnets. The change that the coupling makes in r²SCAN+U would leave a gap of 3.66 eV, but what it does to this partly filled shell there needn't hold in HSE06.", "The remaining notes are on the crystal's structure and ground state.", "The crystal lies 35 meV per atom above another structure of this formula, one from OQMD in space group C2/m.", "The magnetic order is undecided, since the lowest states are too close to rank with confidence.", "The gap depends on the order: in r²SCAN+U and on the same k-points, another state, with opposed spins and no net moment, has a gap that is 0.08 eV wider."]}, "run_times": {"this_property": ["HSE06 single point, 2 runs (10 atoms, 4×4×4 k-mesh, spin-polarised): 25 to 32 s each on 16 vCPUs (Intel Xeon).", "PBEsol+U single point, 2 runs (10 atoms, 16 k-points, spin-polarised): 5 to 7 s each on 4 vCPUs (Intel Xeon).", "PBEsol+U search for the lowest filling of the orbitals (10 atoms, 16 k-points, spin-polarised, light settings): 44 s on 4 vCPUs (Intel Xeon).", "Together these used 19 vCPU-minutes."]}}